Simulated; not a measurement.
{"formula": "Li4VI6F", "space_group": "Cm", "property": "Bader charges", "method": {"name": "r²SCAN+U+rVV10 (U = 1 eV on V), with Bader's analysis of the density", "program": "our DFT code", "known_error": "In our tests on over 100 crystals, our DFT code's and VASP's mean charges of an element differed by 0.01 e in the median, and by about 0.3 e at most, in perchlorates, where our DFT code's match a calculation with all the electrons."}, "notes": ["A Bader charge is not an oxidation state: in a salt it's usually smaller, and in an alloy it also counts how the atoms share the space.", "Our own script averages the atoms' charges, and gives any maximum of the density on a bond between two like atoms of a non-metal or metalloid to those atoms.", "The values leave out spin–orbit coupling.", "The remaining notes are on the crystal's structure and ground state.", "In our tests on five chlorides and bromides, the gap in r²SCAN with a U was up to 1.5 eV too narrow. We have tested no fluoride, whose gap may be several eV too narrow.", "With spin–orbit coupling a gap in r²SCAN+U+rVV10 is usually too narrow, so it needn't be nearer the real one than the gap without.", "r²SCAN+U+rVV10 can choose the wrong magnetic order, or give one to a crystal that really has none.", "With a U, an order of the d orbitals can distort a crystal far more than it really does."], "caution": "The crystal's structure or ground state is in some doubt; see the notes after the results.", "values": {"mean_charges_e": {"Li": 0.91, "V": 1.45, "I": -0.69, "F": -0.96}, "mean_basin_volumes_Å3": {"Li": 3.9, "V": 11.7, "I": 48.9, "F": 17.4}}, "structure": {"cell": {"a": 13.402, "b": 8.089, "c": 7.874, "beta": 124.89}, "sites": [["Li", "2a", 0, 0, 0], ["Li", "2a", 0.1813, 0, 0.9131], ["Li", "4b", 0.2596, 0.1831, 0.3144], ["V", "2a", 0.4362, 0, 0.9144], ["I", "2a", 0.1923, 0, 0.5676], ["I", "2a", 0.6693, 0, 0.2676], ["I", "4b", 0.3767, 0.2485, 0.0899], ["I", "4b", 0.4852, 0.2408, 0.7181], ["F", "2a", 0.1743, 0, 0.1421]], "relaxed_in": "r²SCAN+U+rVV10 (U = 1 eV on V)", "starting_structure": "a calculated one, made by putting other elements into a structure from the Materials Project or the Crystallography Open Database and relaxing it with the learned potential PET-OMat"}, "ground_state": {"method": "r²SCAN+U+rVV10", "program": "our DFT code", "energy_above_hull_meV_per_atom": 69, "magnetic_order": "antiferromagnetic", "kind_of_order_is_decided_in_this_method": false}, "notes_on_the_results": {"notes": ["The basins leave out 3% of the cell, where the density is under 0.001 electrons per bohr³.", "The remaining notes are on the crystal's structure and ground state.", "The crystal's relaxation began in space group F-43m with 12 atoms in the primitive cell, and didn't keep that symmetry.", "The magnetic order is undecided, since the lowest states are too close to rank with confidence. The spins lie 7.8 Å or more apart and hardly couple, so they would be paramagnetic at all but the lowest temperatures.", "The gap depends on the order: in r²SCAN+U+rVV10 and on the same k-points, another state, with a net moment of 2.0 μB per formula unit, has a gap that is 0.06 eV narrower.", "The ground state's band edges weren't searched for again with spin–orbit coupling, so its gap with that may be too wide."]}, "run_times": {"this_property": ["Our DFT code, r²SCAN+U+rVV10 single point with Bader charges (24 atoms, 64 k-points, spin-polarised): 3.4 min on 16 vCPUs (Intel Xeon)."]}}